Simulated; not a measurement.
{"formula": "Er2S3", "space_group": "P2_1/m", "property": "elastic stiffness", "method": {"name": "r²SCAN, from the stresses under strains of about 1% with the atoms relaxed, at 0 K", "program": "our DFT code", "known_error": "In our tests of r²SCAN on semiconductors and insulators without moments, the bulk modulus was typically 6% from the measured one (167 crystals), and the shear modulus 4%, mostly too high (57)."}, "notes": ["The constants are the independent ones, in Voigt's notation, with x along a and y in the plane of a and b.", "The first three moduli are a polycrystal's, as Hill's means of Reuss's and Voigt's bounds, and they give the sound speeds and the Debye temperature. The hydrostatic bulk modulus is a single crystal's, in the limit of zero pressure. The minimum conductivity is Cahill's estimate of what vibrations alone would carry in the same solid fully disordered, at high temperature, and isn't the crystal's.", "An elastically stable crystal can still have unstable vibrations.", "With 4f held in the core, any softening from those electrons' order or their response to a strain is left out. In our tests on 19 such crystals of trivalent lanthanides, eight of them elements, the bulk modulus was typically 4% from the measured one.", "The remaining notes are on the crystal's structure and ground state.", "Er is calculated as trivalent, with its 4f electrons held in the core, so their moment and levels are left out. Its PAW file is pslibrary's, regenerated with an added f projector that was set by agreement with VASP.", "The gap in r²SCAN is typically 20 to 30% too narrow, by our tests."], "caution": "The crystal's structure or ground state is in some doubt; see the notes after the results.", "values": {"bulk_modulus_GPa": 80.2, "shear_modulus_GPa": 35.6, "young_modulus_GPa": 93.1, "poisson_ratio": 0.31, "elastically_stable": true, "elastic_constants_GPa": {"C11": 136, "C12": 38.1, "C13": 62.9, "C22": 141, "C23": 49.9, "C33": 147, "C44": 35.8, "C55": 40.8, "C66": 20.2, "C15": -0.1, "C25": -1.0, "C35": -7.7, "C46": 2.7}, "density_g_per_cm3": 6.38, "hydrostatic_bulk_modulus_GPa": 79.8, "bulk_modulus_bounds_GPa": [79.8, 80.6], "shear_modulus_bounds_GPa": [33.7, 37.6], "universal_anisotropy_index": 0.58, "bulk_over_shear_modulus": 2.25, "young_moduli_along_x_y_z_GPa": [107, 121, 109], "linear_compressibilities_along_x_y_z_per_TPa": [4.5, 4.73, 3.31], "longitudinal_sound_speed_km_per_s": 4.47, "transverse_sound_speed_km_per_s": 2.36, "mean_sound_speed_km_per_s": 2.64, "debye_temperature_K": 279, "minimum_lattice_thermal_conductivity_W_per_m_K": 0.64}, "measured": ["Measured on Er2S3 (monoclinic, P21/m): density 6.21 g/cm³.", "Measured on Er2S3 (monoclinic, P21/m): density 6.07 g/cm³ (298 K).", "Measured on Er2S3 (monoclinic, P21/m): density 6.21 g/cm³ (theoretical density)."], "structure": {"cell": {"a": 10.905, "b": 3.892, "c": 11.163, "beta": 108.82}, "sites": [["Er", "2e", 0.0439, 0.25, 0.1902], ["Er", "2e", 0.161, 0.25, 0.5836], ["Er", "2e", 0.4324, 0.25, 0.3317], ["Er", "2e", 0.6825, 0.25, 0.0032], ["S", "2e", 0.1104, 0.25, 0.9625], ["S", "2e", 0.3979, 0.25, 0.5634], ["S", "2e", 0.4772, 0.25, 0.1132], ["S", "2e", 0.7456, 0.25, 0.7768], ["S", "2e", 0.8088, 0.25, 0.2507], ["S", "2e", 0.9187, 0.25, 0.5983]], "relaxed_in": "r²SCAN", "starting_structure": "a calculated one from the Materials Project"}, "ground_state": {"method": "r²SCAN", "program": "our DFT code", "energy_above_hull_meV_per_atom": 17, "magnetic_order_without_4f_moments": "none"}, "notes_on_the_results": {"notes": ["The remaining notes are on the crystal's structure and ground state.", "The crystal lies 17 meV per atom above another structure of this formula, one built by analogy with a form of Tm₂S₃, in space group Ia-3."]}, "run_times": {"this_property": ["Our DFT code, r²SCAN relaxation in a fixed cell for the elastic constants, 9 runs (20 atoms, 48 k-points): from 20 s (4 steps) to 61 s (5 steps) on 16 vCPUs (Intel Xeon), summing to 5.0 min."]}}